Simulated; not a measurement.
{"formula": "CaH2", "space_group": "Pnma", "property": "relaxed structure and ground state", "method": {"name": "LDA", "program": "dft", "in_general": "The crystal is relaxed with density functional theory in a plane-wave PAW code, using LDA, the local density approximation, with spin. DFT starts from a learned potential's guess (PET-MAD or PET-OMat) where that lies near the starting structure, and from the starting structure too where the guess goes far. A few collinear magnetic orders are tried wherever a moment survives, and the relaxation keeps the starting symmetry unless such an order lowers it. All this is at 0 K, for perfectly ordered crystals, without zero-point energy, spin–orbit coupling, a Hubbard U or long-range dispersion forces.", "caveats": ["Its PAW files were made for PBE, and in tests two programs' LDA formation energies typically differed by 0.01 eV per atom, and by 0.02 in oxides."]}, "structure": {"cell": {"a": 5.718, "b": 3.481, "c": 6.599}, "sites": [["Ca", "4c", 0.2395, 0.25, 0.1115], ["H", "4c", 0.354, 0.25, 0.4283], ["H", "4c", 0.4737, 0.25, 0.8184]], "relaxed_in": "LDA", "starting_structure": "a measured one from the Crystallography Open Database", "before_relaxation": {"space_group": "Pnma", "cell": {"a": 5.97, "b": 3.602, "c": 6.834}, "sites": [["Ca", "4c", 0.2396, 0.25, 0.1099], ["H", "4c", 0.362, 0.25, 0.428], ["H", "4c", 0.471, 0.25, 0.828]]}}, "values": {"volume_Å3_per_atom": 10.94, "density_g_per_cm3": 2.13, "formation_energy_eV_per_atom": -0.749, "band_gap_eV": 2.74, "least_direct_gap_eV": 3.47, "magnetic_order": "none"}, "measured": ["Measured at 150 K: a = 5.970 Å, b = 3.602 Å and c = 6.834 Å (Lang et al., Journal of the American Chemical Society, 2010; COD 4103660). The relaxed volume is 10.6% smaller. In the measured cell, the relaxed fractional coordinates put every atom within 0.07 Å of its measured place."], "notes_on_the_results": {"notes": ["Relaxed CaH₂: space group Pnma, 12 atoms in the primitive cell, 10.94 Å³ per atom, 2.13 g/cm³", "Neighbours: Ca has 9 H at 2.19 to 2.53 Å. H1 has 4 Ca (3 at 2.19 and 1 at 2.22 Å). H2 has 5 Ca (1 at 2.35, 2 at 2.44 and 2 at 2.53 Å). The shortest Ca–Ca distance is 3.39 Å.", "Formation energy: −0.749 eV per atom, from fcc Ca (space group Fm-3m) and H₂ molecules.", "Magnetism: no moments survive from a start with parallel spins.", "Band gap (LDA): 2.74 eV, indirect, from a point near k = (0.33, 0, 0) to a point near k = (0.4, 0.37, 0). The least direct gap is 3.47 eV, at a point near k = (0.1, 0, 0.31). Here k is in the reciprocal axes of the conventional cell."]}, "run_times": {"this_calculation": ["LDA single point, 2 runs (12 atoms): 7 s (72 k-points, spin-polarised) and 8 s (320 k-points) on 4 vCPUs (Intel Xeon).", "LDA relaxation (12 atoms, 72 k-points, 6 steps): 7 s on 4 vCPUs (Intel Xeon).", "LDA single point with band energies, 3 runs (12 atoms, 72 k-points): from 6 s (bands at 23 k-points) to 9 s (bands at 106 k-points) on 4 vCPUs (Intel Xeon), summing to 22 s.", "Together these used 2.9 vCPU-minutes."]}}